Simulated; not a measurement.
{"formula": "La2Rh2Ir3B4", "space_group": "Fmmm", "property": "optical response and colour of a metal", "method": {"name": "r²SCAN", "program": "dft", "known_error": "In our tests on 21 metals, its reflectance near 633 nm missed the measured one by 4 percentage points in the median, but by 19 to 28 in copper, TiN and AuAl₂, and in an earlier test by 38 in VN."}, "notes": ["The spectrum is that of independent particles, without local fields or spin–orbit coupling. The free electrons' damping isn't calculated, but taken as 0.1 eV. The transitions between bands are smeared by 0.1 eV, and their lifetimes, which would smooth peaks and dips, are left out.", "A reflectance is a flat surface's at normal incidence, and the colour is that of its mirror reflection in daylight. They and ε are means over polarisations. The film is free-standing and has that mean ε, and the sunlight is AM1.5G. The sphere is far smaller than the wavelength, and a value for a range is a mean over photon energy.", "r²SCAN misplaces the f levels of La, so the transitions from or to them are unreliable.", "The lowest plasmon is taken as the first energy at which ε₁ rises through zero with an ε₂ under 2, or under 5 if that zero is sharp. The strongest peak of energy loss can lie far higher. Over 8 eV ε₁ often grazes zero, so the plasmon can be many eV wide, and another zero could have counted. Its energy hasn't been tested against measurement."], "structure": {"cell": {"a": 5.523, "b": 10.11, "c": 11.336}, "sites": [["La", "8i", 0, 0, 0.3583], ["Rh", "8e", 0.25, 0.25, 0], ["Ir", "4a", 0, 0, 0], ["Ir", "8f", 0.25, 0.25, 0.25], ["B", "16m", 0, 0.1602, 0.131]], "relaxed_in": "r²SCAN", "starting_structure": "a calculated one from the Open Quantum Materials Database"}, "values": {"unscreened_plasma_energy_of_free_electrons_eV": 2.81, "least_unscreened_plasma_energy_over_polarisations_eV": 1.9, "polarisation_of_plasmon_and_onset": "along b", "lowest_plasmon_eV": 19.59, "interband_onset_eV": null, "reflectance_percent": {"450 nm": 43, "550 nm": 49, "633 nm": 55, "650 nm": 56}, "permittivity_at_633_nm": {"ε1": 2.6, "ε2": 22}, "interband_ε2": {"0.5 eV": 23, "0.75 eV": 21, "1 eV": 26, "1.25 eV": 29, "1.5 eV": 20, "2 eV": 21, "3 eV": 14, "5 eV": 10}, "colour_CIELAB": {"L*": 75, "a*": 3, "b*": 7, "C*": 8}, "sunlight_absorbed_by_an_opaque_piece_percent": 49, "daylight_through_a_10_nm_film_percent": 26, "width_of_hyperbolic_range_eV": 0.0, "absorption_of_a_small_sphere_in_water_um2_per_um3": {"400 to 700 nm": 14, "700 to 1350 nm": 4.3}, "mean_interband_ε2_from_800_to_2500_nm": 24}, "ground_state": {"method": "r²SCAN", "program": "dft", "energy_above_hull_meV_per_atom": 0, "magnetic_order": "none"}, "notes_on_the_results": {"notes": ["The free electrons' plasma energy is 2.81 eV (2.3 along a, 3.9 along b and 1.9 along c). The plasmon is given for light polarised along b, where the crystal conducts best. That polarisation's ε₁ first rises through zero at 0.97 eV, but with an ε₂ of 27 that is too damped to count as a plasmon. The lowest zero that is sharp, or has little loss, is the plasmon at 19.59 eV.", "Up to 8 eV, the mean ε₂ of the transitions between bands has local peaks of 29 at 1.2 eV and 27 at 1.8 eV. For light polarised along b, the ε₂ of the transitions between bands is already over 1 at 0.3 eV, the lowest energy that is looked at, so no onset is given. A clear window, in which it stays under 1 just above the plasmon, is looked for only where the plasmon lies under 5 eV.", "At 633 nm, by axis, ε is 0.12 + 18i along a, −4.0 + 20i along b and 12 + 28i along c. Depending on the polarisation, it reflects 52% along a, 58% along b and 55% along c, a contrast of 6 points.", "The absorption of a small sphere of it in water has no strong, clear peak between 0.5 and 5 eV, but rises to 42 μm² per μm³ by 5 eV. The sphere's plasmon needs ε₁ near −3.5 and a small ε₂.", "From 5.66 eV to 6.95 eV, ε₁ is negative for one polarisation and positive for another, and that is the widest of several such stretches. But to count as hyperbolic it has to be larger in size than ε₂ in both, and no such range is 0.05 eV wide. Within that stretch it comes nearest at 6.12 eV, where ε is −1.5 + 8.0i along a, 1.2 + 7.7i along b and 2.4 + 10i along c."]}, "run_times": {"this_property": ["r²SCAN single point with independent-particle optics (11 atoms, 8×8×8 k-mesh, 159 bands, k·p interpolation between the k-points): 2.8 min on 4 vCPUs (AMD EPYC)."]}}